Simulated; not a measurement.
{"what": "Modifying a surface, as before an etch: added S, on bare Ir(100)", "coverage": "16 S atoms in the cell, which is 13.6 per nm², or 1 for each (1×1) cell of the unreconstructed face", "series": "The coverage changes, through 1, 4, 8, 12 and 16 in the cell.", "method": "Plane-wave PAW DFT in our DFT code, with a smooth cutoff centred on 570 eV, a Γ-centred 3×3 mesh, a dipole correction, and Gaussian smearing of 0.2 eV, extrapolated to zero. Slabs and gases were relaxed in r²SCAN+rVV10. RPBE and rev-vdW-DF2 are single points on the r²SCAN+rVV10 structures and lattice, and of those only rev-vdW-DF2 has dispersion. The cell keeps the untreated lattice, so a modified layer can be strained. Energies have no zero-point, thermal or spin–orbit terms, and none is a barrier. Each slab's energy had a search for lower electronic states, spin-polarised ones included. Each gas is the lowest of a few shapes, in each functional's own lowest spin, which needn't be the measured ground state.", "starting_surface": "Ir₈₀, over 117.6 Å². The slab was cut from the bulk crystal, with 5 atomic layers. The lowest 2 are held at the bulk's places. It lacks any reconstruction that needs a larger cell or another number of atoms, which the real clean face can have.", "search": "Basin hopping with short anneals, on the learned potentials PET-MAD-XS and PET-MAD-S (1.6), which have no spin, tried 35,792 structures, with the added atoms on the surface, in its bonds and beneath it. From the lowest, 200 more were tried on another learned potential. The lowest structures on like materials, at a lower coverage (repeated at other sites) and with other added elements were also tried here, first on a learned potential. The surface's own atoms could move, but none was added or lost. A structure didn't count if a molecule had come off, if two like added atoms had bonded, if one lay among the held atoms, or if it stood over 6 Å above the starting top. DFT calculated 20 of them and relaxed 7, with PET-MAD-S choosing the optimiser's steps. DFT ranked them without spin, apart from the few that had a search for lower states, and then tried 18 of the others again with spin. The lowest in this cell needn't be the real surface's form, nor one that it can reach.", "known_errors": "This kind's check against measurements passed for structures, and missed for energies and levels. In r²SCAN+rVV10, 25 bond lengths of adatoms on metals, Si and Ge were off by a mean 1.3% (0.03 Å), and the commonest site was right in all 30 layers, though for I on Ni(100) the lowest structure was a rebuilt one, and not the measured overlayer. It overbound H, O, Cl and I on metals by a mean 12% of the bond to the free atom (0.41 eV in 14 cases, against a mark of 8%), and by 28% in the four with a halogen. On those 14, rev-vdW-DF2 erred by 12% and RPBE by 5%. They take the lowest calculated coverage, which can be below the measured one. In r²SCAN+rVV10, eight changes of a work function, ionisation energy or electron affinity were off by a mean 38% (0.51 eV, against a mark of 25%), and 11 of 12 measured signs were right. The largest error was 87% (2.6 eV), for O on diamond, where the search found a rebuilt layer that the real surface needn't have. Against nine measured enthalpies of reactions among main-group gases, the bare electronic energies were off by a mean 2% (0.16 eV) in r²SCAN+rVV10, 8% in RPBE, 5% in rev-vdW-DF2 and 2% in HSE06. Against four of tungsten's fluorides, which also lack spin–orbit coupling, r²SCAN+rVV10 overbound by a mean 7% (0.9 eV). Removal energies haven't been checked against measurements, and aren't etch rates. They can jump by several eV between coverages, with how well the hole heals. Of about 1,600 whose remaining atoms another calculation also reached, a fifth were over 10% lower with the rest in its lowest known form. RPBE's removal energies can be far below the others'. In one test each on Si, TiN and HfO₂, relaxing the slabs in RPBE at its own volume raised them by 1, 5 and 19% (up to 0.65 eV), which closed under a fifth of that difference. A second search, twice as hard and from another seed, ended over 0.05 eV a cell above or below the first in 3 of 78 plain overlayers, and in 33 of 76 rebuilt layers. Those 33 differed by a median 3% of the mean reaction energy (0.04 eV), and four by over 10%. On the same structures and one k-point, VASP differed from our DFT code by a mean 0.7% in both 173 reaction energies (0.01 eV) and 100 removal energies (0.03 eV). Lower structures can still have been missed. A rebuilt layer's shift of levels depends on the structure that its search ended in, which all the methods share. In 76 such layers a second search moved it by a mean 22% (0.24 eV) in r²SCAN+rVV10, and by up to 2 eV, with a change of sign. It moved 78 plain overlayers' shifts by a mean 4%, and seven of those by 0.05 to 0.5 eV.", "lowest_structure_in_r²SCAN+rVV10": "Back bonds broken in the cell: 30. Added atoms that lie beneath a neighbour: 4. Atoms other than H, N, O, S and halogens that lie over 1.2 Å from the starting places that they best match: 7 Ir (up to 3.1 Å; 4 lifted by over 1.5 Å, and at most 2.6). New bonds among the surface's own atoms: 4 Ir–Ir.", "reaction_energies_eV (negative is downhill)": [{"reaction": "1/2 S₂(g) → S(surface)", "mean_from_the_starting_surface": {"r²SCAN+rVV10": -2.06, "RPBE": -1.36, "rev-vdW-DF2": -1.92}, "methods_on_its_sign": "they agree", "mean_from_12_to_16_in_the_cell": {"r²SCAN+rVV10": -0.38, "RPBE": 0.1, "rev-vdW-DF2": -0.36}}, {"reaction": "S(g) → S(surface)", "mean_from_the_starting_surface": {"r²SCAN+rVV10": -4.48, "RPBE": -3.7, "rev-vdW-DF2": -4.38}, "methods_on_its_sign": "they agree"}, {"reaction": "H₂S(g) → S(surface) + H₂(g)", "mean_from_the_starting_surface": {"r²SCAN+rVV10": -1.24, "RPBE": -0.59, "rev-vdW-DF2": -1.15}, "methods_on_its_sign": "they agree"}], "taking_off_an_atom": {"about": "The energy to take one atom of the surface into the gas, alone or with ligands from within 5 Å. PET-MAD-S ranked up to 12 unlike atoms that have enough within that reach, mostly with only their own and the nearest others, and DFT relaxed what the easiest of those left behind. That had no further search, so each value is an upper bound on its reaction's energy in this cell. A lone atom was taken from a modified site. Bonds and moves are net changes, since a like atom can drop into the hole. Only these products were tried.", "from_this_surface": [{"leaves_as": "Ir(g)", "its_unpaired_electrons_in_r²SCAN+rVV10": 3, "energy_eV": {"r²SCAN+rVV10": 7.76, "RPBE": 6.33, "rev-vdW-DF2": 7.79}, "methods_on_the_sign": "they agree", "bonds_cut": {"Ir–Ir": 7, "Ir–S": 2}, "net_bonds_gained_by_the_rest": {"Ir–S": 1}, "atoms_tried": 12, "largest_move_of_the_rest_Å": 0.75}], "from_the_starting_surface": [{"leaves_as": "Ir(g)", "its_unpaired_electrons_in_r²SCAN+rVV10": 3, "energy_eV": {"r²SCAN+rVV10": 8.32, "RPBE": 7.08, "rev-vdW-DF2": 8.44}, "methods_on_the_sign": "they agree", "bonds_cut": {"Ir–Ir": 8}, "atoms_tried": 1, "largest_move_of_the_rest_Å": 0.06}]}, "the_modified_layer": {"about": "All in r²SCAN+rVV10, as means over each group. For the surface's own atoms, two numbers are the values before and after the modification. Bonds are judged by distance. A back bond joins two of the starting surface's atoms, other than H and terminal groups, and counts as broken once it's 25% longer or another atom has gone into it. ICOHP (more negative for a stronger covalent bond, and not a bond energy) and the bond order ICOBI come from our DFT code's own, still provisional projection, and compare only between bonds of the same elements. Bader's charges are left out where their basins are in doubt. Löwdin's depend on the projection, and show only trends.", "added_atoms": [{"atoms": "8 S, bonded to 3 Ir", "height_over_those_Å": 1.18, "Bader_charge_e": -0.28, "Löwdin_charge_e": -0.14, "S–Ir": {"length_Å": 2.327, "range_Å": [2.25, 2.44], "ICOHP_eV": -3.24, "ICOBI": 0.52}}, {"atoms": "3 S, bonded to 4 Ir, with at least one of those over 0.6 Å above it", "height_over_those_Å": 0.33, "Bader_charge_e": -0.24, "Löwdin_charge_e": 0.05, "S–Ir": {"length_Å": 2.29, "range_Å": [2.22, 2.41], "ICOHP_eV": -3.25, "ICOBI": 0.44}}, {"atoms": "2 S, bonded to 2 Ir", "height_over_those_Å": 1.13, "Bader_charge_e": -0.29, "Löwdin_charge_e": -0.19, "S–Ir": {"length_Å": 2.261, "range_Å": [2.23, 2.29], "ICOHP_eV": -4.01, "ICOBI": 0.65}}, {"atoms": "2 S, bonded to 4 Ir", "height_over_those_Å": 1.42, "Bader_charge_e": -0.24, "Löwdin_charge_e": -0.08, "S–Ir": {"length_Å": 2.375, "range_Å": [2.32, 2.41], "ICOHP_eV": -2.68, "ICOBI": 0.4}}, {"atoms": "1 S, bonded to 5 Ir, with at least one of those over 0.6 Å above it", "height_over_those_Å": 0.6, "Bader_charge_e": -0.29, "Löwdin_charge_e": 0.01, "S–Ir": {"length_Å": 2.375, "range_Å": [2.29, 2.45], "ICOHP_eV": -2.53, "ICOBI": 0.34}}], "lowest_and_highest_added_atom_over_the_starting_top_Å": [-0.47, 3.5], "mean_distance_to_the_nearest_like_added_atom_Å": {"S": 3.03}, "the_surface's_atoms": [{"atoms": "5 Ir, bonded to 1 S of the added atoms", "rise_Å": -0.01, "Bader_charge_e": [0.08, 0.05], "change_of_Löwdin_charge_e": -0.05, "back_bonds_an_atom": {"before": 12.0, "kept": 9.8, "broken": 2.2}, "kept_back_bonds": {"to": "Ir", "length_Å": [2.705, 2.742], "ICOHP_eV": [-1.41, -1.35], "ICOBI": [0.224, 0.223]}}, {"atoms": "12 Ir, bonded to 2 S of the added atoms", "rise_Å": 0.14, "Bader_charge_e": [-0.04, 0.15], "change_of_Löwdin_charge_e": 0.14, "back_bonds_an_atom": {"before": 8.7, "kept": 7.8, "broken": 0.9, "new": {"Ir": 0.3}}, "kept_back_bonds": {"to": "Ir", "length_Å": [2.68, 2.739], "ICOHP_eV": [-1.57, -1.33], "ICOBI": [0.282, 0.235]}}, {"atoms": "2 Ir, bonded to 3 S of the added atoms", "rise_Å": 0.62, "Bader_charge_e": [-0.06, 0.29], "change_of_Löwdin_charge_e": 0.25, "back_bonds_an_atom": {"before": 8.0, "kept": 4.0, "broken": 4.0, "new": {"Ir": 1.0}}, "kept_back_bonds": {"to": "Ir", "length_Å": [2.673, 2.781], "ICOHP_eV": [-1.62, -1.32], "ICOBI": [0.297, 0.25]}}, {"atoms": "2 lifted Ir, bonded to 4 S of the added atoms", "rise_Å": 2.43, "Bader_charge_e": [-0.06, 0.39], "change_of_Löwdin_charge_e": 0.3, "back_bonds_an_atom": {"before": 8.0, "kept": 2.5, "broken": 5.5, "new": {"Ir": 0.5}}, "kept_back_bonds": {"to": "Ir", "length_Å": [2.711, 2.864], "ICOHP_eV": [-1.69, -1.03], "ICOBI": [0.319, 0.244]}}, {"atoms": "2 lifted Ir, bonded to 5 S of the added atoms", "rise_Å": 1.69, "Bader_charge_e": [-0.06, 0.48], "change_of_Löwdin_charge_e": 0.36, "back_bonds_an_atom": {"before": 8.0, "kept": 1.0, "broken": 7.0, "new": {"Ir": 0.5}}, "kept_back_bonds": {"to": "Ir", "length_Å": [2.711, 2.91], "ICOHP_eV": [-1.69, -0.91], "ICOBI": [0.319, 0.198]}}], "broken_back_bonds_in_the_cell": 30}, "levels_eV": {"work_function_before_and_after": {"r²SCAN+rVV10": [5.73, 5.33], "RPBE": [5.4, 5.03], "rev-vdW-DF2": [5.8, 5.33]}, "its_change": {"r²SCAN+rVV10": -0.41, "RPBE": -0.37, "rev-vdW-DF2": -0.48}}, "other_structures": {"others_that_r²SCAN+rVV10_relaxed_to_within_0.01_to_0.2_eV_a_cell": 1, "some_with_other_sites_or_bonds (which needn't be the next lowest)": [{"r²SCAN+rVV10_energy_above_this_one_eV_a_cell": 2.97, "added_atoms": "8 S bonded to 2 Ir; 8 S bonded to 4 Ir. Broken bonds of the surface's own: 0."}]}, "structure": {"about": "Relaxed in r²SCAN+rVV10, in Cartesian Å, and without its 32 deepest atoms.", "cell": [[10.844, 0.0, 0.0], [0.0, 10.844, 0.0], [0.0, 0.0, 27.0]], "added": ["S 0.25 0.74 13.09", "S 8.70 2.61 12.53", "S 2.36 3.14 12.43", "S 2.04 8.30 12.32", "S 9.65 9.09 12.08", "S 10.63 5.24 12.01", "S 3.57 5.48 11.56", "S 6.98 0.04 11.48", "S 7.27 5.47 11.46", "S 3.18 0.03 11.32", "S 5.38 2.71 11.10", "S 5.38 8.16 11.09", "S 10.45 7.24 9.87", "S 0.05 1.54 9.61", "S 1.37 4.87 9.46", "S 1.44 9.55 9.12"], "others": ["Ir 0.13 3.02 12.23", "Ir 9.19 0.44 11.79", "Ir 0.92 10.08 11.45", "Ir 1.56 6.50 11.09", "Ir 9.07 2.70 10.24", "Ir 1.89 2.80 10.22", "Ir 9.13 5.46 10.19", "Ir 9.44 9.34 9.82", "Ir 4.13 4.11 9.72", "Ir 6.82 9.44 9.70", "Ir 6.80 4.05 9.69", "Ir 4.05 6.83 9.68", "Ir 6.76 6.78 9.66", "Ir 4.16 9.54 9.65", "Ir 6.79 1.41 9.65", "Ir 4.06 1.35 9.64", "Ir 10.75 5.35 7.83", "Ir 10.81 10.83 7.83", "Ir 10.82 8.10 7.79", "Ir 2.72 5.41 7.78", "Ir 8.16 10.83 7.78", "Ir 2.72 8.11 7.75", "Ir 2.73 0.01 7.75", "Ir 5.43 8.13 7.75", "Ir 8.12 8.15 7.74", "Ir 8.12 2.70 7.74", "Ir 5.43 2.72 7.73", "Ir 5.44 0.01 7.73", "Ir 5.41 5.43 7.72", "Ir 8.12 5.42 7.71", "Ir 10.81 2.71 7.70", "Ir 2.74 2.69 7.69", "Ir 9.49 6.77 5.85", "Ir 1.35 6.79 5.84", "Ir 1.35 4.06 5.84", "Ir 9.47 1.36 5.83", "Ir 1.36 1.36 5.83", "Ir 4.07 6.77 5.83", "Ir 9.48 9.49 5.83", "Ir 6.78 1.34 5.83", "Ir 9.47 4.07 5.82", "Ir 6.79 6.77 5.82", "Ir 4.08 1.34 5.82", "Ir 6.78 9.49 5.82", "Ir 4.07 4.07 5.81", "Ir 1.35 9.48 5.81", "Ir 6.77 4.07 5.81", "Ir 4.08 9.48 5.80"]}, "run_times": ["r²SCAN+rVV10 relaxation of the starting surface in our DFT code, with other functionals' single points (80 atoms): 6,289 s on 16 vCPUs (Intel Xeon).", "r²SCAN+rVV10 relaxations of a gas in our DFT code, with other functionals' single points, 5 runs (1 to 3 atoms): 29 to 1,211 s each on 8 vCPUs (AMD EPYC).", "relaxations with the treatment undone, on the learned potential PET-MAD-S (1.6): 24 s on 32 vCPUs (AMD EPYC).", "r²SCAN+rVV10 relaxations of the surfaces that products leave behind, in our DFT code, with other functionals' single points, 2 runs (79 to 95 atoms): 1,375 to 1,809 s each on 32 vCPUs (AMD EPYC, Intel Xeon).", "basin hopping on the learned potentials PET-MAD-XS and PET-MAD-S (1.6), 2 runs (96 atoms): 2,790 to 4,117 s each on 16 vCPUs (AMD EPYC, Intel Xeon).", "random changes to structures, with no calculation: 10 s on 4 vCPUs (AMD EPYC).", "relaxations with a learned potential, and not DFT, 4 runs (96 atoms): 1 to 9 s each on one shared H100.", "r²SCAN+rVV10 relaxations of a coverage's candidates in our DFT code, with other functionals' single points, 2 runs (96 atoms): 4,441 to 8,935 s each on 32 vCPUs (AMD EPYC, Intel Xeon)."]}